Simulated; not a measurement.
{"formula": "Ag2RhIn", "space_group": "P4/mmm", "property": "Bader charges", "method": {"name": "r²SCAN, with Bader's analysis of the density", "program": "our DFT code", "known_error": "In our tests on over 100 crystals, our DFT code's and VASP's mean charges of an element differed by 0.01 e in the median, and by about 0.3 e at most, in perchlorates, where our DFT code's match a calculation with all the electrons."}, "notes": ["A Bader charge is not an oxidation state: in a salt it's usually smaller, and in an alloy it also counts how the atoms share the space.", "Our own script averages the atoms' charges, and gives any maximum of the density on a bond between two like atoms of a non-metal or metalloid to those atoms.", "Electrons between the atoms, as in an electride, count as an atom's unless the density has a maximum there."], "values": {"mean_charges_e": {"Ag": -0.09, "Rh": -0.45, "In": 0.63}, "mean_basin_volumes_Å3": {"Ag": 16.7, "Rh": 18.2, "In": 16.1}}, "structure": {"cell": {"a": 3.929, "c": 4.38}, "sites": [["Ag", "2e", 0, 0.5, 0.5], ["Rh", "1a", 0, 0, 0], ["In", "1c", 0.5, 0.5, 0]], "relaxed_in": "r²SCAN", "starting_structure": "a calculated one from the Alexandria database"}, "ground_state": {"method": "r²SCAN", "program": "our DFT code", "energy_above_hull_meV_per_atom": 108, "magnetic_order": "none"}, "run_times": {"this_property": ["Our DFT code, r²SCAN single point with Bader charges (4 atoms, 3,136 k-points): 28 s on 4 vCPUs (Intel Xeon)."]}}